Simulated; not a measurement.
{"formula": "MgNi2TeO6", "space_group": "P2_1/c", "property": "magnetic ordering temperature, exchange couplings and magnons", "method": {"name": "r²SCAN+U (U = 2.4 eV on Ni) fit to collinear orders' energies, with a classical Monte Carlo", "program": "The DFT code and UppASD 6.0.2", "known_error": "On oxides and fluorides with a U it was mostly too low, and came within a quarter of the measured ordering temperature for 7 of 9 in our first test but only 1 of 11 in a second, where it gave 0.1 to 2 times the measured one, and it was far too high for a ferromagnetic iodide."}, "notes": ["The couplings are from the energies of collinear orders, with the relaxed crystal held. 24 runs were made, in cells of up to 40 atoms. The k-meshes have 24 to 48 points.", "The magnons are from linear spin-wave theory without anisotropy.", "The Curie–Weiss temperature is much rougher than an ordering temperature, and can have the wrong sign where couplings compete.", "A coupling's neighbours are the number of such pairs that an atom of its first site has, on average.", "With the same couplings, quantum spins S would have mean-field and Curie–Weiss temperatures (S + 1)/S times as large as these classical ones.", "With a U the couplings and magnons may still be too strong. Classical spins order too low, which can hide that in the temperature.", "The values leave out spin–orbit coupling.", "The remaining notes are on the crystal's structure and ground state.", "In our tests on oxides of divalent Mn or Ni, the gap in r²SCAN with a U was mostly too narrow, by up to 1.8 eV.", "r²SCAN+U can choose the wrong magnetic order, or give one to a crystal that really has none."], "structure": {"cell": {"a": 5.149, "b": 5.248, "c": 9.221, "beta": 123.11}, "sites": [["Mg", "2a", 0, 0, 0], ["Ni", "4e", 0.2022, 0.0445, 0.7055], ["Te", "2d", 0.5, 0, 0.5], ["O", "4e", 0.1476, 0.1799, 0.4672], ["O", "4e", 0.2185, 0.7115, 0.3947], ["O", "4e", 0.4111, 0.1039, 0.277]], "relaxed_in": "r²SCAN+U (U = 2.4 eV on Ni)", "starting_structure": "a calculated one from the Alexandria database"}, "values": {"neel_temperature_K": 15, "mean_field_temperature_K": 25, "curie_weiss_temperature_K": -16, "model_keeps_the_order": true, "magnon_bandwidth_meV": 7.2, "fastest_magnon_speed_km_per_s": 2.9, "slowest_magnon_speed_km_per_s": 0.89, "mean_spins_with_what_they_induce_μB": {"Ni": 2.0}, "chief_couplings": [{"pair": "Ni–Ni", "distance_Å": 3.21, "neighbours": 1, "spins": "opposed", "J_meV": 0.34}, {"pair": "Ni–Ni", "distance_Å": 3.71, "neighbours": 2, "spins": "opposed", "J_meV": -0.34}, {"pair": "Ni–Ni", "distance_Å": 3.77, "neighbours": 2, "spins": "opposed", "J_meV": -1.09}, {"pair": "Ni–Ni", "distance_Å": 4.58, "neighbours": 1, "spins": "opposed", "J_meV": 0.02}, {"pair": "Ni–Ni", "distance_Å": 5.09, "neighbours": 2, "spins": "parallel", "J_meV": 0.27}, {"pair": "Ni–Ni", "distance_Å": 5.15, "neighbours": 2, "spins": "parallel", "J_meV": 0.12}, {"pair": "Ni–Ni", "distance_Å": 5.15, "neighbours": 2, "spins": "parallel", "J_meV": -0.09}, {"pair": "Ni–Ni", "distance_Å": 5.25, "neighbours": 2, "spins": "parallel", "J_meV": 0.03}, {"pair": "Ni–Ni", "distance_Å": 5.55, "neighbours": 2, "spins": "parallel", "J_meV": 0.14}, {"pair": "Ni–Ni", "distance_Å": 5.6, "neighbours": 2, "spins": "parallel", "J_meV": 0.1}, {"pair": "Ni–Ni", "distance_Å": 5.74, "neighbours": 1, "spins": "opposed", "J_meV": -0.03}, {"pair": "Ni–Ni", "distance_Å": 6.06, "neighbours": 1, "spins": "opposed", "J_meV": -2.6}, {"pair": "Ni–Ni", "distance_Å": 6.6, "neighbours": 1, "spins": "opposed", "J_meV": -0.08}, {"pair": "Ni–Ni", "distance_Å": 6.81, "neighbours": 1, "spins": "opposed", "J_meV": 0.01}]}, "ground_state": {"method": "r²SCAN+U", "program": "dft", "energy_above_hull_meV_per_atom": 68, "magnetic_order": "antiferromagnetic"}, "notes_on_the_results": {"notes": ["They are fitted to E = −Σ J e·e over pairs of unit vectors, so a positive J favours parallel spins. There are 15 couplings, out to 7.4 Å, which take in those of longer bonds. Of the couplings, 1 is too small to tell from none, and taken as none. The fit has no separate term for 3 bonds within that reach. The fit misses the energies by 0.01 meV per spin, where those energies span 5.2 meV per spin.", "All of one atom's couplings add up to: Ni +6.36 meV. In such a sum each counts as positive where it favours this order. In the model, parallel spins lie 5.2 meV per spin above this order, with the structure held.", "In the model this order is stable against every small turn, so no spiral, canting or other order lies lower.", "The remaining notes are on the crystal's structure and ground state.", "The crystal lies 68 meV per atom above another structure of this formula, one from our own calculations in space group R3."]}, "run_times": {"this_property": ["r²SCAN+U single point, 3 runs (20 atoms, 48 k-points, spin-polarised): 21 to 41 s each on 4 vCPUs (AMD EPYC), summing to 1.7 min.", "r²SCAN+U single point, 21 runs (spin-polarised): from 13 s (20 atoms, 48 k-points) to 25 s (40 atoms, 3×3×3 k-mesh) on 16 vCPUs (AMD EPYC), summing to 6.2 min.", "UppASD, classical Heisenberg Monte Carlo temperature scan with the model's ground state and spin waves (4 spins and 44 couplings per cell, supercells of some thousands of spins): 18 s on 16 vCPUs (Intel Xeon).", "Together these used 1.9 vCPU-hours."]}}